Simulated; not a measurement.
{"formula": "Ac2MnScS6", "space_group": "P2_1/c", "property": "orbital make-up of the electronic states", "method": {"name": "r²SCAN, with Löwdin's projections of the states", "program": "our DFT code", "known_error": "In our tests on 61 crystals, our DFT code and VASP agreed within 0.05 eV on a centre and 1 point on a share nine times in ten, but another choice of orbitals often changes a share by 10 to 60% of itself, and typically moves a centre by 0.1 eV, or by 0.3 for an early metal's d and 0.7 for a metal's p."}, "notes": ["Our DFT code projects the states on free atoms' orbitals, made orthogonal by Löwdin's method, and our own script averages over energy, so counts and shares are approximate.", "A shell's centre is the mean energy of the middle 80% of its filled states, over all its element's atoms, and its marks are the means around their 10% and 90% points. Its count includes its share of the bonds, so a formally empty shell has one too.", "The shares of the highest filled and the lowest empty state are means over any states that are degenerate with them. Those within 0.3 eV can differ, since a flatter band nearby can outweigh that state.", "The rest of the states lies in shells that aren't named, such as most elements' outer s, or in no orbital, as between the atoms. Most metals' empty p shells aren't projected on, so their neighbours' counts and shares take in part of that weight.", "The d shells of Sc and Ac are wide enough to take in part of the neighbours' states, so their weight in the filled states can be too high.", "The f shell of Ac is empty in the free atom, so its count is mixed in from other states, and its weight in the filled states depends much on the projection.", "The values leave out spin–orbit coupling.", "The remaining notes are on the crystal's structure and ground state.", "r²SCAN can choose the wrong magnetic order, or give one to a crystal that really has none."], "caution": "The crystal's structure or ground state is in some doubt; see the notes after the results.", "values": {"filled_shells": {"Mn 3d": {"electrons_per_atom": 5.3, "centre_eV": -3.3, "lower_mark_eV": -4.4, "upper_mark_eV": -1.3}, "Sc 3d": {"electrons_per_atom": 1.6, "centre_eV": null, "lower_mark_eV": null, "upper_mark_eV": -1.1}, "Ac 6d": {"electrons_per_atom": 1.8, "centre_eV": null, "lower_mark_eV": null, "upper_mark_eV": -1.4}, "Ac 5f": {"electrons_per_atom": 0.5, "centre_eV": -2.8, "lower_mark_eV": -9.7, "upper_mark_eV": -1.0}, "S 3p": {"electrons_per_atom": 4.7, "centre_eV": -2.4, "lower_mark_eV": -4.2, "upper_mark_eV": -0.9}}, "shares_within_0.3_eV_of_the_valence_band_top_percent": {"S 3p": 65, "Mn 3d": 24, "Ac 6d": 3, "Sc 3d": 3, "Ac 5f": 2, "the rest": 4}, "shares_within_0.3_eV_of_the_conduction_band_bottom_percent": {"S 3p": 48, "Mn 3d": 32, "Sc 3d": 11, "Ac 6d": 2, "Ac 5f": 1, "the rest": 7}, "shares_of_the_highest_filled_state_percent": {"S 3p": 67, "Mn 3d": 25, "Ac 6d": 3, "Ac 5f": 2, "the rest": 4}, "shares_of_the_lowest_empty_state_percent": {"S 3p": 39, "Mn 3d": 33, "Sc 3d": 18, "Ac 6d": 2, "Ac 5f": 1, "the rest": 7}}, "structure": {"cell": {"a": 6.634, "b": 7.318, "c": 11.579, "beta": 124.83}, "sites": [["Mn", "2a", 0, 0, 0], ["Sc", "2d", 0.5, 0, 0.5], ["Ac", "4e", 0.2198, 0.0917, 0.7485], ["S", "4e", 0.1447, 0.1881, 0.4534], ["S", "4e", 0.259, 0.6845, 0.4564], ["S", "4e", 0.3303, 0.0112, 0.2399]], "relaxed_in": "r²SCAN", "starting_structure": "a calculated one from the Alexandria database"}, "ground_state": {"method": "r²SCAN", "program": "our DFT code", "energy_above_hull_meV_per_atom": 28, "magnetic_order": "antiferromagnetic"}, "notes_on_the_results": {"notes": ["Part of Sc 3d lies far down, among the s bands, which pull its lower mark down to −9.4 eV, and can pull its centre too, which comes out at −3.00 eV, so neither is given as a value.", "Part of Ac 6d lies far down, among the s bands, which pull its lower mark down to −12.2 eV, and can pull its centre too, which comes out at −4.44 eV, so neither is given as a value.", "Energies are from the valence-band top, and states are counted down to −12 eV, or −17 for Sc 3d, Ac 6d and S 3p. A shell may have gaps between its marks, so its centre is a mean and needn't be a level. Weight in a distant band can pull a mark far out, and the centre too.", "The remaining notes are on the crystal's structure and ground state.", "Calculated moments can open a gap as narrow as this crystal's in one that is really a metal, as r²SCAN's do in TaSe₂, though a real gap may also be wider."]}, "run_times": {"this_property": ["Our DFT code, r²SCAN single point with density of states (40 atoms, 3×3×3 k-mesh, 6×6×6 k-mesh for the density of states, spin-polarised): 20 min on 16 vCPUs (Intel Xeon)."]}}